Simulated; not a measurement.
{"formula": "K3Lu(PO4)2", "space_group": "P2_1/m", "property": "electric field gradients and quadrupole couplings", "method": {"name": "r²SCAN", "program": "dft", "known_error": "In our tests on 74 crystals, 83 quadrupole couplings of various elements lay typically 10% from the measured ones, and within 25% four times in five, though small ones can be far off."}, "notes": ["The gradients are for atoms at rest. Vzz is the tensor's principal value of largest size. A coupling is the size of eQVzz/h, for the isotope's tabulated quadrupole moment Q (Stone, IAEA, INDC(NDS)-0833, 2021). A site's number counts its element's sites in the structure's order.", "Spin–orbit coupling is left out, which can move the gradients at and beside Lu. In our tests it moved some heavy elements' by next to nothing, and Bi's in Bi₂Se₃ by over half.", "The remaining notes are on the crystal's structure and ground state.", "The gap in r²SCAN is typically 20 to 30% too narrow, by our tests."], "structure": {"cell": {"a": 7.679, "b": 5.605, "c": 9.391, "beta": 92.07}, "sites": [["K", "2e", 0.0012, 0.25, 0.2048], ["K", "2e", 0.2801, 0.25, 0.9223], ["K", "2e", 0.8128, 0.25, 0.5775], ["Lu", "2e", 0.5246, 0.25, 0.2657], ["P", "2e", 0.2825, 0.25, 0.571], ["P", "2e", 0.7275, 0.25, 0.9021], ["O", "2e", 0.1232, 0.25, 0.4705], ["O", "2e", 0.4482, 0.25, 0.4835], ["O", "2e", 0.6645, 0.25, 0.0571], ["O", "2e", 0.9257, 0.25, 0.8994], ["O", "4f", 0.2828, 0.0262, 0.6693], ["O", "4f", 0.3454, 0.5241, 0.1749]], "relaxed_in": "r²SCAN", "starting_structure": "a calculated one from the Materials Project"}, "values": {"sites": {"K1": {"Vzz_1e21_V_per_m2": -2.15, "asymmetry": 0.1, "Vzz_axis": "towards a neighbouring O", "isotope": "39K", "quadrupole_coupling_size_MHz": 3.13, "highest_NQR_line_MHz": 1.57}, "K2": {"Vzz_1e21_V_per_m2": 2.07, "asymmetry": 0.66, "Vzz_axis": "at 74° to its shortest bond (to O)", "isotope": "39K", "quadrupole_coupling_size_MHz": 3.01, "highest_NQR_line_MHz": 1.61}, "K3": {"Vzz_1e21_V_per_m2": -1.85, "asymmetry": 0.68, "Vzz_axis": "towards a neighbouring O", "isotope": "39K", "quadrupole_coupling_size_MHz": 2.69, "highest_NQR_line_MHz": 1.45}, "Lu": {"Vzz_1e21_V_per_m2": 9.25, "asymmetry": 0.58, "isotope": "175Lu", "quadrupole_coupling_size_MHz": 780, "highest_NQR_line_MHz": 161}, "P1": {"Vzz_1e21_V_per_m2": -1.98, "asymmetry": 0.29}, "P2": {"Vzz_1e21_V_per_m2": -2.12, "asymmetry": 0.01}, "O1": {"Vzz_1e21_V_per_m2": 7.92, "asymmetry": 0.12, "isotope": "17O", "quadrupole_coupling_size_MHz": 4.9, "highest_NQR_line_MHz": 1.47}, "O2": {"Vzz_1e21_V_per_m2": 8.61, "asymmetry": 0.11, "isotope": "17O", "quadrupole_coupling_size_MHz": 5.33, "highest_NQR_line_MHz": 1.6}, "O3": {"Vzz_1e21_V_per_m2": 9.01, "asymmetry": 0.0, "isotope": "17O", "quadrupole_coupling_size_MHz": 5.58, "highest_NQR_line_MHz": 1.67}, "O4": {"Vzz_1e21_V_per_m2": 7.79, "asymmetry": 0.04, "isotope": "17O", "quadrupole_coupling_size_MHz": 4.82, "highest_NQR_line_MHz": 1.45}, "O5": {"Vzz_1e21_V_per_m2": 8.82, "asymmetry": 0.06, "isotope": "17O", "quadrupole_coupling_size_MHz": 5.46, "highest_NQR_line_MHz": 1.64}, "O6": {"Vzz_1e21_V_per_m2": 8.85, "asymmetry": 0.01, "isotope": "17O", "quadrupole_coupling_size_MHz": 5.48, "highest_NQR_line_MHz": 1.64}}}, "ground_state": {"method": "r²SCAN", "program": "dft", "energy_above_hull_meV_per_atom": 0, "magnetic_order": "none"}, "run_times": {"this_property": ["r²SCAN single point with electric field gradients (28 atoms, 96 k-points): 12 s on 16 vCPUs (AMD EPYC)."]}}